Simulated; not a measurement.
{"formula": "Ca3Co2Ga9", "space_group": "Immm", "property": "electric field gradients and quadrupole couplings", "method": {"name": "r²SCAN", "program": "dft", "known_error": "These runs use the DFT code's usual PAW data, as the ground state did."}, "notes": ["The gradients are for atoms at rest. Vzz is the tensor's principal value of largest size. A coupling is the size of eQVzz/h, for the isotope's tabulated quadrupole moment Q (Stone, IAEA, INDC(NDS)-0833, 2021). A site's number counts its element's sites in the structure's order.", "The gradients are those of the magnetic state, whose order, uneven filling of the orbitals or slight distortion can give a site a gradient or an asymmetry that the structure's symmetry forbids. Where it makes a site's atoms differ, the largest is given. An NQR line leaves out the hyperfine field of that order, which would split it.", "The remaining notes are on the crystal's structure and ground state.", "r²SCAN puts the magnetic metals Cr, Fe and Co too low in energy beside many of their compounds, so one that has been made can seem unstable, most of all where that element is among its competing phases.", "r²SCAN can give a metal moments that are too large, or that the real one lacks, and can choose the wrong order."], "caution": "Some of these results are doubtful; see the notes after them.", "values": {"sites": {"Ca1": {"Vzz_1e21_V_per_m2": -0.12, "asymmetry": 0.34, "isotope": "43Ca", "quadrupole_coupling_size_MHz": 0.115, "highest_NQR_line_MHz": 0.024}, "Ca2": {"Vzz_1e21_V_per_m2": -0.6, "asymmetry": 0.85, "isotope": "43Ca", "quadrupole_coupling_size_MHz": 0.59, "highest_NQR_line_MHz": 0.117}, "Co": {"Vzz_1e21_V_per_m2": 2.97, "asymmetry": 0.13, "isotope": "59Co", "quadrupole_coupling_size_MHz": 30.1, "highest_NQR_line_MHz": 6.45}, "Ga1": {"Vzz_1e21_V_per_m2": -3.05, "asymmetry": 0.59, "Vzz_axis": "along a", "isotope": "69Ga", "quadrupole_coupling_size_MHz": 12.6, "highest_NQR_line_MHz": 6.65}, "Ga2": {"Vzz_1e21_V_per_m2": 5.5, "asymmetry": 0.72, "Vzz_axis": "at 80° to its shortest bond (to Ga)", "isotope": "69Ga", "quadrupole_coupling_size_MHz": 22.7, "highest_NQR_line_MHz": 12.3}, "Ga3": {"Vzz_1e21_V_per_m2": 4.28, "asymmetry": 0.3, "Vzz_axis": "at 70° to its shortest bond (to Ga)", "isotope": "69Ga", "quadrupole_coupling_size_MHz": 17.7, "highest_NQR_line_MHz": 8.97}}}, "structure": {"cell": {"a": 4.197, "b": 9.551, "c": 12.403}, "sites": [["Ca", "2a", 0, 0, 0], ["Ca", "4i", 0, 0, 0.3029], ["Co", "4h", 0, 0.188, 0.5], ["Ga", "2d", 0.5, 0, 0.5], ["Ga", "8l", 0, 0.2839, 0.1299], ["Ga", "8l", 0, 0.36, 0.345]], "relaxed_in": "r²SCAN", "starting_structure": "a calculated one from the Alexandria database"}, "ground_state": {"method": "r²SCAN", "program": "dft", "energy_above_hull_meV_per_atom": 66, "magnetic_order": "antiferromagnetic"}, "notes_on_the_results": {"notes": ["At Ga1, a coarser mesh of k-points changes the gradient by 5%.", "At Ca1, Ca2 and Co, a coarser mesh of k-points may change the gradient by up to a quarter, or by 0.04 × 10²¹ V/m² where it is small.", "Where the asymmetry is near 1, Vzz's sign and axis say little."]}, "run_times": {"this_property": ["r²SCAN single point with electric field gradients (28 atoms, 192 k-points, spin-polarised): 2.1 min on 16 vCPUs (Intel Xeon).", "r²SCAN single point with electric field gradients on a coarser k-mesh as a check (28 atoms, 120 k-points, spin-polarised): 3.8 min on 16 vCPUs (Intel Xeon).", "Together these used 94 vCPU-minutes."]}}